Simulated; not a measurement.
{"formula": "Sn3Sb", "space_group": "C222", "property": "Mössbauer parameters", "of": {"nucleus": "121Sb"}, "method": {"name": "r²SCAN+rVV10", "program": "dft", "known_error": "In our tests its isomer shifts missed 16 measured ones by 0.5 mm/s on average, and its quadrupole couplings missed 83 measured ones of various elements, three of them Sb's, by 10% in the median."}, "notes": ["The parameters are for atoms at rest. Velocities are for the γ ray of 37.13 keV. The coupling is eQVzz, for the ground level's tabulated quadrupole moment Q of −543 mb (Stone, IAEA, INDC(NDS)-0833, 2021).", "The isomer shift is against InSb, from the density at the nucleus by a straight line that is fitted to the measured shifts of 16 sites. In our tests that line put InSb itself at +0.47 mm/s, and not at zero. How well it ranks similar crystals hasn't been tested.", "Spin–orbit coupling is left out, which can move the gradients at and beside Sn and Sb. In our tests it moved some heavy elements' by next to nothing, and Bi's in Bi₂Se₃ by over half."], "values": {"sites": {"Sb": {"isomer_shift_mm_per_s": -2.42, "quadrupole_coupling_mm_per_s": -3.72, "Vzz_1e21_V_per_m2": 8.48, "asymmetry": 0.13, "Vzz_axis": "along a (towards a neighbouring Sb)"}}}, "structure": {"cell": {"a": 3.163, "b": 8.358, "c": 8.338}, "sites": [["Sn", "2a", 0, 0, 0], ["Sn", "4k", 0.25, 0.25, 0.2466], ["Sb", "2c", 0.5, 0, 0.5]], "relaxed_in": "r²SCAN+rVV10", "starting_structure": "a calculated one from the Alexandria database"}, "ground_state": {"method": "r²SCAN+rVV10", "program": "dft", "energy_above_hull_meV_per_atom": 83, "magnetic_order": "none"}, "notes_on_the_results": {"notes": ["By Löwdin's projections, Sb's valence shell holds 1.74 s and 3.19 p electrons, of which the p orbital along the axis of Vzz holds 1.02 electrons, and the two across it 1.08 each on average. These counts move charge from anions to cations, so they compare only between sites with like neighbours, and to about 0.03 electron. In our tests an imbalance of under 0.2 electron followed the gradient poorly. In a few test crystals an s electron was worth about −19 mm/s of shift, and a p electron +1."]}, "run_times": {"this_property": ["r²SCAN+rVV10 single point with electric field gradients, 2 runs (4 atoms): 23 s (3,600 k-points) and 47 s (9,720 k-points) on 16 vCPUs (Intel Xeon).", "r²SCAN+rVV10 single point (4 atoms, 1,920 k-points): 34 s on 16 vCPUs (Intel Xeon).", "Together these used 28 vCPU-minutes."]}}